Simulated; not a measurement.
{"series": "Responses to fields and strains: AlN with 8 In on cation sites and 8 X on cation sites, in a cell of 48 formula units, stress-free", "what_changes": "the element X", "about": "These values are gathered from the members' own records, and the series may have further members that aren't given here. A pair of members is compared in the methods that have both. The methods disagree on it if two put it in opposite orders, each by more than any stated margin, and it's otherwise too close to tell if one is within that margin. Signs are counted likewise. A percentage is null where the mean size is within the margin. Agreement between methods doesn't show that they're right.", "quantities": [{"quantity": "the wurtzite phase's static permittivity along c", "methods_and_checks": ["DFT, for one domain at 0 K, from structures that the learned potential PET-MAD proposed. Each functional has its own relaxations. Against measurements, the static permittivity of stress-free cells in r²SCAN+rVV10 had errors of −35 to +15% (9 values) in AlN and its alloys."], "members": [{"member": "Y", "r²SCAN+rVV10": 11.72, "r²SCAN": 11.77, "PBEsol": 12.46, "LDA": 12.11, "HSE06": 11.56}, {"member": "La", "r²SCAN+rVV10": 13.81, "r²SCAN": 13.86, "PBEsol": 14.82, "LDA": 14.51, "HSE06": 13.4}, {"member": "Gd", "r²SCAN+rVV10": 11.81, "r²SCAN": 11.88, "PBEsol": 12.55, "LDA": 12.21, "HSE06": 11.65}], "agreement": {"margin": 0.05, "all methods": {"on_each_member's_sign": {"agree": 3, "disagree": 0}, "on_each_pair's_order": {"agree": 3, "disagree": 0}}, "r²SCAN against r²SCAN+rVV10": {"on_each_member's_sign": {"agree": 3, "disagree": 0}, "on_each_pair's_order": {"agree": 3, "disagree": 0}, "mean_difference": 0.0567, "mean_absolute_difference_as_percent_of_the_mean_size": 0.5, "mean_absolute_difference_in_changes_between_members_as_percent_of_their_mean_size": 1.0}, "PBEsol against r²SCAN+rVV10": {"on_each_member's_sign": {"agree": 3, "disagree": 0}, "on_each_pair's_order": {"agree": 3, "disagree": 0}, "mean_difference": 0.83, "mean_absolute_difference_as_percent_of_the_mean_size": 6.7, "mean_absolute_difference_in_changes_between_members_as_percent_of_their_mean_size": 12.9}, "LDA against r²SCAN+rVV10": {"on_each_member's_sign": {"agree": 3, "disagree": 0}, "on_each_pair's_order": {"agree": 3, "disagree": 0}, "mean_difference": 0.497, "mean_absolute_difference_as_percent_of_the_mean_size": 4.0, "mean_absolute_difference_in_changes_between_members_as_percent_of_their_mean_size": 14.8}, "HSE06 against r²SCAN+rVV10": {"on_each_member's_sign": {"agree": 3, "disagree": 0}, "on_each_pair's_order": {"agree": 3, "disagree": 0}, "mean_difference": -0.243, "mean_absolute_difference_as_percent_of_the_mean_size": 2.0, "mean_absolute_difference_in_changes_between_members_as_percent_of_their_mean_size": 12.0}}}, {"quantity": "the wurtzite phase's e33, in C/m²", "methods_and_checks": ["DFT, for one domain at 0 K, from structures that the learned potential PET-MAD proposed. Each functional has its own relaxations. Against measurements, the constants e of stress-free cells in r²SCAN+rVV10 had errors of −13 to +24% (14 values) in AlN and its alloys."], "members": [{"member": "Y", "r²SCAN+rVV10": 1.65, "r²SCAN": 1.6, "PBEsol": 1.69, "LDA": 1.75, "HSE06": 1.66}, {"member": "La", "r²SCAN+rVV10": 1.22, "r²SCAN": 1.18, "PBEsol": 1.3, "LDA": 1.34, "HSE06": 1.22}, {"member": "Gd", "r²SCAN+rVV10": 1.52, "r²SCAN": 1.46, "PBEsol": 1.56, "LDA": 1.62, "HSE06": 1.51}], "agreement": {"margin": 0.015, "all methods": {"on_each_member's_sign": {"agree": 3, "disagree": 0}, "on_each_pair's_order": {"agree": 3, "disagree": 0}}, "r²SCAN against r²SCAN+rVV10": {"on_each_member's_sign": {"agree": 3, "disagree": 0}, "on_each_pair's_order": {"agree": 3, "disagree": 0}, "mean_difference": -0.05, "mean_absolute_difference_as_percent_of_the_mean_size": 3.4, "mean_absolute_difference_in_changes_between_members_as_percent_of_their_mean_size": 4.7}, "PBEsol against r²SCAN+rVV10": {"on_each_member's_sign": {"agree": 3, "disagree": 0}, "on_each_pair's_order": {"agree": 3, "disagree": 0}, "mean_difference": 0.0533, "mean_absolute_difference_as_percent_of_the_mean_size": 3.6, "mean_absolute_difference_in_changes_between_members_as_percent_of_their_mean_size": 9.3}, "LDA against r²SCAN+rVV10": {"on_each_member's_sign": {"agree": 3, "disagree": 0}, "on_each_pair's_order": {"agree": 3, "disagree": 0}, "mean_difference": 0.107, "mean_absolute_difference_as_percent_of_the_mean_size": 7.3, "mean_absolute_difference_in_changes_between_members_as_percent_of_their_mean_size": 4.7}, "HSE06 against r²SCAN+rVV10": {"on_each_member's_sign": {"agree": 3, "disagree": 0}, "on_each_pair's_order": {"agree": 3, "disagree": 0}, "mean_difference": 0.0, "mean_absolute_difference_as_percent_of_the_mean_size": 0.5, "mean_absolute_difference_in_changes_between_members_as_percent_of_their_mean_size": 4.7}}}, {"quantity": "the wurtzite phase's d33 with its plane clamped, in pm/V", "methods_and_checks": ["DFT, for one domain at 0 K, from structures that the learned potential PET-MAD proposed. Each functional has its own relaxations. Against measurements, the constants d of stress-free cells in r²SCAN+rVV10 had errors of −22 to +28% (9 values) in AlN and its alloys."], "members": [{"member": "Y", "r²SCAN+rVV10": 6.0, "r²SCAN": 5.83, "PBEsol": 6.59, "LDA": 6.5, "HSE06": 6.03}, {"member": "La", "r²SCAN+rVV10": 4.31, "r²SCAN": 4.19, "PBEsol": 4.88, "LDA": 4.79, "HSE06": 4.3}, {"member": "Gd", "r²SCAN+rVV10": 5.38, "r²SCAN": 5.23, "PBEsol": 5.94, "LDA": 5.85, "HSE06": 5.4}], "agreement": {"margin": 0.05, "all methods": {"on_each_member's_sign": {"agree": 3, "disagree": 0}, "on_each_pair's_order": {"agree": 3, "disagree": 0}}, "r²SCAN against r²SCAN+rVV10": {"on_each_member's_sign": {"agree": 3, "disagree": 0}, "on_each_pair's_order": {"agree": 3, "disagree": 0}, "mean_difference": -0.147, "mean_absolute_difference_as_percent_of_the_mean_size": 2.8, "mean_absolute_difference_in_changes_between_members_as_percent_of_their_mean_size": 3.0}, "PBEsol against r²SCAN+rVV10": {"on_each_member's_sign": {"agree": 3, "disagree": 0}, "on_each_pair's_order": {"agree": 3, "disagree": 0}, "mean_difference": 0.573, "mean_absolute_difference_as_percent_of_the_mean_size": 11.0, "mean_absolute_difference_in_changes_between_members_as_percent_of_their_mean_size": 1.8}, "LDA against r²SCAN+rVV10": {"on_each_member's_sign": {"agree": 3, "disagree": 0}, "on_each_pair's_order": {"agree": 3, "disagree": 0}, "mean_difference": 0.483, "mean_absolute_difference_as_percent_of_the_mean_size": 9.2, "mean_absolute_difference_in_changes_between_members_as_percent_of_their_mean_size": 1.8}, "HSE06 against r²SCAN+rVV10": {"on_each_member's_sign": {"agree": 3, "disagree": 0}, "on_each_pair's_order": {"agree": 3, "disagree": 0}, "mean_difference": 0.0133, "mean_absolute_difference_as_percent_of_the_mean_size": 0.4, "mean_absolute_difference_in_changes_between_members_as_percent_of_their_mean_size": 2.4}}}, {"quantity": "the wurtzite phase's thickness coupling kt², in %", "methods_and_checks": ["DFT, for one domain at 0 K, from structures that the learned potential PET-MAD proposed. Each functional has its own relaxations. Against measurements, the coupling of stress-free cells in r²SCAN+rVV10 had errors of −4 to +94% (7 values) in AlN and its alloys."], "members": [{"member": "Y", "r²SCAN+rVV10": 8.7, "r²SCAN": 8.2, "PBEsol": 9.2, "LDA": 9.6, "HSE06": 8.9}, {"member": "La", "r²SCAN+rVV10": 4.1, "r²SCAN": 3.9, "PBEsol": 4.6, "LDA": 4.8, "HSE06": 4.2}, {"member": "Gd", "r²SCAN+rVV10": 7.2, "r²SCAN": 6.8, "PBEsol": 7.7, "LDA": 8.1, "HSE06": 7.3}], "agreement": {"margin": 0.15, "all methods": {"on_each_member's_sign": {"agree": 3, "disagree": 0}, "on_each_pair's_order": {"agree": 3, "disagree": 0}}, "r²SCAN against r²SCAN+rVV10": {"on_each_member's_sign": {"agree": 3, "disagree": 0}, "on_each_pair's_order": {"agree": 3, "disagree": 0}, "mean_difference": -0.367, "mean_absolute_difference_as_percent_of_the_mean_size": 5.5, "mean_absolute_difference_in_changes_between_members_as_percent_of_their_mean_size": 6.5}, "PBEsol against r²SCAN+rVV10": {"on_each_member's_sign": {"agree": 3, "disagree": 0}, "on_each_pair's_order": {"agree": 3, "disagree": 0}, "mean_difference": 0.5, "mean_absolute_difference_as_percent_of_the_mean_size": 7.5, "mean_absolute_difference_in_changes_between_members_as_percent_of_their_mean_size": 0.0}, "LDA against r²SCAN+rVV10": {"on_each_member's_sign": {"agree": 3, "disagree": 0}, "on_each_pair's_order": {"agree": 3, "disagree": 0}, "mean_difference": 0.833, "mean_absolute_difference_as_percent_of_the_mean_size": 12.5, "mean_absolute_difference_in_changes_between_members_as_percent_of_their_mean_size": 4.3}, "HSE06 against r²SCAN+rVV10": {"on_each_member's_sign": {"agree": 3, "disagree": 0}, "on_each_pair's_order": {"agree": 3, "disagree": 0}, "mean_difference": 0.133, "mean_absolute_difference_as_percent_of_the_mean_size": 2.0, "mean_absolute_difference_in_changes_between_members_as_percent_of_their_mean_size": 2.2}}}, {"quantity": "the wurtzite phase's C33, in GPa", "methods_and_checks": ["DFT, for one domain at 0 K, from structures that the learned potential PET-MAD proposed. Each functional has its own relaxations. Against measurements, the stiffness of stress-free cells in r²SCAN+rVV10 had errors of −16 to +14% (19 values) in AlN and its alloys."], "members": [{"member": "Y", "r²SCAN+rVV10": 276.0, "r²SCAN": 275.0, "PBEsol": 257.0, "LDA": 270.0, "HSE06": 275.0}, {"member": "La", "r²SCAN+rVV10": 284.0, "r²SCAN": 281.0, "PBEsol": 266.0, "LDA": 279.0, "HSE06": 285.0}, {"member": "Gd", "r²SCAN+rVV10": 282.0, "r²SCAN": 280.0, "PBEsol": 263.0, "LDA": 277.0, "HSE06": 280.0}], "agreement": {"margin": 1.5, "all methods": {"on_each_member's_sign": {"agree": 3, "disagree": 0}, "on_each_pair's_order": {"agree": 2, "disagree": 0, "too_close_to_tell": 1}}, "r²SCAN against r²SCAN+rVV10": {"on_each_member's_sign": {"agree": 3, "disagree": 0}, "on_each_pair's_order": {"agree": 2, "disagree": 0, "too_close_to_tell": 1}, "mean_difference": -2.0, "mean_absolute_difference_as_percent_of_the_mean_size": 0.7, "mean_absolute_difference_in_changes_between_members_as_percent_of_their_mean_size": 25.0}, "PBEsol against r²SCAN+rVV10": {"on_each_member's_sign": {"agree": 3, "disagree": 0}, "on_each_pair's_order": {"agree": 3, "disagree": 0}, "mean_difference": -18.7, "mean_absolute_difference_as_percent_of_the_mean_size": 6.7, "mean_absolute_difference_in_changes_between_members_as_percent_of_their_mean_size": 12.5}, "LDA against r²SCAN+rVV10": {"on_each_member's_sign": {"agree": 3, "disagree": 0}, "on_each_pair's_order": {"agree": 3, "disagree": 0}, "mean_difference": -5.33, "mean_absolute_difference_as_percent_of_the_mean_size": 1.9, "mean_absolute_difference_in_changes_between_members_as_percent_of_their_mean_size": 12.5}, "HSE06 against r²SCAN+rVV10": {"on_each_member's_sign": {"agree": 3, "disagree": 0}, "on_each_pair's_order": {"agree": 3, "disagree": 0}, "mean_difference": -0.667, "mean_absolute_difference_as_percent_of_the_mean_size": 0.5, "mean_absolute_difference_in_changes_between_members_as_percent_of_their_mean_size": 37.5}}}]}